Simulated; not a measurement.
{"film": "amorphous In–Ga oxide (In:Ga = 1:2)", "defect": "one added H", "series": "Added H atoms in amorphous In–Ga oxide (In:Ga = 1:2), from site to site", "method": "Plane-wave PAW DFT in our DFT code, at the one k-point (¼, ¼, ¼) and at the film's own fixed lattice. r²SCAN found the structures, with the middle of a smooth cutoff at 330 eV in the searches and then at 540 eV. HSE06, DD-PBE0 and HISS are single points at those structures, at 510 eV. DD-PBE0 has 1/ε∞ = 0.284 of exact exchange, by the film's calculated ε∞, and HISS is a double range-separated hybrid. An even number of electrons was relaxed without spin, and then tested for a lower magnetic state in r²SCAN, but in the hybrids only at saddles with a narrow gap. \"HSE06, relaxed\" is no single point, but has each structure converged again in HSE06. At each charge DFT relaxed starting structures about the site, and for a full shell that stayed there a learned potential proposed more. The lowest form at the site was taken, which needn't be the lowest in the cell. Where hops were searched, it then settled, step by step, into any lower minimum that it reaches with its electrons kept, either over less than 0.2 eV or, if that minimum is no hop away, by a way no higher than its lowest hop. Values are for the settled form unless they say otherwise. H was searched throughout one sphere, of radius 3.5 Å about an O, so its forms lie at different places. At +1 it's a hydroxyl. At −1 it was searched as H⁻ on metal, and separately as a hydroxyl beside two electrons that metals trap within 4.2 Å of the H, and a level takes the lower of those in each method unless it says otherwise. That second search mostly began by drawing two metals together as the O between them made way. It had no learned potential, hops or settling, so how fast its form arises is unknown, and charge 0 wasn't started from it. A formation energy has the Fermi level at the conduction edge, counts O from ½O₂ and H from ½H₂ at rest, and has Kumagai and Oba's correction for a charge's images. A level (q/q′) is the Fermi level at which those charges tie. Levels are counted from the same method's conduction edge in the perfect cell, with its atoms at rest, so a negative one is in the gap and a positive one in the band. That edge is at Γ, from a 2×2×2 mesh. Electrons that spread over more than a quarter of the atoms are the band's, and give no value. Atoms' shares and charges, lengths and harmonic wavenumbers are r²SCAN's. A free energy adds the ideal gas and three modes for each atom that comes or goes, and no other change in the film's vibrations or edges. To see whether the glass itself had relaxed, each full shell's form was undone, with any missing O put back in the best of up to 25 holes. A form one hop away wasn't, and may include such a gain. It's the end of one of the lowest few hops, and others may end lower. In, Ga and Zn count as bonded to O within 2.65, 2.35 and 2.5 Å, and to H within 2.45, 2.2 and 2.25. A bond to O is broken or made if it passes that by 0.15 Å on both sides. Coordinates are in Å from the O, the vacant site, the H or the middle of two H.", "film's_making": "The film is modelled by 8 cubic, periodic and stoichiometric cells of 180 atoms, with no surface and no hydrogen of their own. A learned potential cooled each from a melt, at 10 K/ps from 1,900 to 700 K, at no pressure. r²SCAN relaxed the cells to zero pressure, though a cube keeps a shear stress of about 1 GPa, and aged them: it put a vacancy (neutral, and +2) or a proton at each O, or a hydride beside each metal atom, relaxed, undid that and relaxed again, and kept any form that was over 0.04 eV lower with no O–O or metal–metal bond. A wider search can still find lower ones. A sputtered or ALD film isn't made so, and its structure may differ.", "known_errors": "At 34 sites r²SCAN's search was repeated with twice the effort and another seed. Of their 60 forms, 49 kept their energy within 0.05 eV. Seven came out lower, by up to 0.4 eV (about 30% of r²SCAN's gap), and four higher, by up to 0.75. Forms in five compositions were relaxed again in cells eight times as large, in r²SCAN at the lower cutoff and with no new search. Some bare vacancies then gave their electrons to the band, and fell by 0.4 to 1.5 eV (30% of r²SCAN's gap or more), so the small cell can hold forms that a film wouldn't. They were all three neutral ones whose filled level lay within 0.3 eV of the conduction edge, three of 13 from there to 0.7, and seven of nine at +1 within 0.6, but none of 13 deeper forms. With electrons kept at the defect, 39 levels moved by 0.05 eV (root mean square; 4% of that gap), and 81 formation energies by 0.06, but 20 others, in which more than five atoms move over 0.5 Å, by 0.18 (15%). At the same structures, 16 r²SCAN levels differed in VASP by 0.04 eV, and 40 formation energies by 0.07 (root mean squares; 3 and 5% of the gap). From each method's conduction edge, 29 levels lay on average 0.57 eV higher in r²SCAN than in the RPA with G₀W₀'s edge, and 0.40 higher in HSE06 (19 and 14% of G₀W₀'s gap). DD-PBE0's and HISS's differed from the RPA's by 2 and 5% of it (root mean squares), though their gaps are 17% wider. Those tests were made before the hydroxyl was searched at −1. With about twice the starts its energy stayed within 0.05 eV at 17 of 24 sites, fell at six, by up to 0.3 eV (about 25% of r²SCAN's gap), and rose at one, by 0.4. A site then also starts from the whole cell's other minima, which lowered about one in eight, by a median of 0.3 eV and up to 1.2. Others may be missed by as much. In cells eight times as large, 20 forms with two electrons trapped beside one H were relaxed again too. Five of the nine whose filled level lay over r²SCAN's conduction edge or within 0.3 eV of it gave them to the band, but none of 11 deeper ones. With their electrons kept, their levels moved by 0.05 eV (root mean square; 3% of r²SCAN's gap). With the hydroxyl, 13 r²SCAN levels differed in VASP by 0.02 eV (2% of the gap), and 11 lay on average 0.57 eV over the RPA's, HSE06's 0.36 over, DD-PBE0's 0.04 under and HISS's 0.06 over (19, 12, 1 and 2% of G₀W₀'s gap). The correction for images puts its whole charge at the H, which by a model of two point charges lowers its level by about 0.02 eV.", "lab_check": "We found no measured thermodynamic level or formation energy of this defect in an amorphous film, so those and their trends with composition are unchecked. r²SCAN and HSE06 make H a shallow donor in crystalline ZnO, In₂O₃ and β-Ga₂O₃, as H or muonium is observed to be, while DD-PBE0 and HISS put its (+1/−1) level 0.3 eV under β-Ga₂O₃'s conduction edge. In dense amorphous InGaZnO₄ each method makes the lowest H⁺ stabler than the lowest H⁻ up to the conduction edge, in all eight cells, and in HSE06 no neutral atom was stable at any of 58 sites, as measured carriers and muons imply. A hydroxyl beside two trapped electrons, which was searched after that check, is stabler than the cell's lowest H⁺ at the edge in one of them in DD-PBE0 and HISS, and in none in r²SCAN or HSE06. With no bar set, H⁻'s filled level there (at the 50 or so sites where it stood out from the valence band) was on average 27% shallower in HSE06 than a measured state that grows with H but may be OH's, and 3 to 6% deeper in HISS and DD-PBE0. Five of hydrogen's harmonic wavenumbers in crystalline ZnO and In₂O₃ were 5.3% from measured ones in r²SCAN (root mean square, with the stretches' anharmonicity taken out), which just misses our bar of 5%. HSE06's gap of amorphous InGaZnO₄ is 21% under measured ones, and DD-PBE0's and HISS's are 8 to 9% over.", "cell": {"atoms": "In24 Ga48 O108", "side_Å": 13.1, "film's_density_g/cm³": 5.82}, "site": "cell 2, site 164, an O that was chosen at random, apart from its cell's others", "cell's_gap_eV": {"r²SCAN": 1.99, "HSE06": 3.05, "DD-PBE0": 4.08, "HISS": 4.0, "HSE06, relaxed": 3.09}, "calculated_static_permittivity_in_the_correction": 12.8, "charges": [{"charge": "+1", "starting_structures": "55, of which 14 went to another place or bonding", "hydrogen_is": "a hydroxyl", "hydrogen": [{"nearest_O_Å": 0.98, "next_O_Å": 1.88, "between_those_O_Å": 2.86, "nearest_O's_metals": "In at 2.13 Å (6 O), In at 2.17 Å (6 O)", "Bader_charge_e": 0.59}], "from_the_chosen_site_Å": 4.79, "film's_change": {"furthest_move": "O by 0.96 Å", "move_over_0.5_Å": "2 O and 1 In", "bonds_broken": "2 In–O and 1 Ga–O", "bonds_made": "1 In–O"}, "atoms_within_3.5_Å_xyz": "H 0.00 0.00 0.00; O 0.60 -0.46 -0.62; O -1.17 0.67 1.32; Ga -1.30 -1.14 1.72; In 2.40 0.65 -0.33; O -2.01 0.37 -1.46; Ga -2.18 1.46 0.03; In -0.16 -2.43 -1.11; O -1.82 -1.98 0.18; O 1.52 1.92 1.25; Ga -0.65 1.08 -2.50; O 1.07 1.90 -1.79; O 0.23 -1.72 2.56; O 2.93 -0.78 1.32; O -1.48 3.02 -0.58; O 1.39 -3.16 0.28", "H's_wavenumbers_cm⁻¹": [3417, 1127, 796], "formation_energy_eV": {"r²SCAN": -0.89, "HSE06": -0.7, "DD-PBE0": -0.26, "HISS": -0.34, "HSE06, relaxed": -0.66}, "of_which_the_images'_correction_in_r²SCAN_eV": 0.1, "to_add_for_a_free_energy_eV": {"for its H, against 0.05 bar of H₂": {"100 °C": 0.45}}}, {"charge": "0", "searched_without": "any start from the hydroxyl beside trapped electrons, which with one electron may be a form too, and the lowest", "starting_structures": "2, of which 2 gave electrons to the conduction band", "no_form": "r²SCAN found none here, and the hybrids weren't tried."}, {"charge": "−1", "searched_as": "H⁻ on metal", "starting_structures": "45, of which 6 went to another place or bonding and 6 gave electrons to the conduction band", "hydrogen_is": "H on metal", "hydrogen": [{"nearest_O_Å": 2.337, "its_metals": "In at 1.77 Å (4 O), Ga at 1.94 Å (4 O)", "Bader_charge_e": -0.41}], "from_the_chosen_site_Å": 3.28, "film's_change": {"furthest_move": "In by 0.73 Å", "move_over_0.5_Å": "1 In and 1 O", "bonds_broken": "1 In–O", "bonds_made": "1 In–O"}, "atoms_within_3.5_Å_xyz": "H 0.00 0.00 0.00; In -0.54 1.29 1.08; Ga 0.15 -0.83 -1.75; O 1.70 0.20 -1.60; O 0.08 -2.38 -0.77; O -2.50 1.13 0.23; O 1.41 -1.54 1.96; O -1.48 -0.25 -2.44; O -0.64 0.06 2.80; O -0.51 2.59 -1.28; Ga 3.04 0.83 -0.52; O 0.98 2.79 1.40; In 1.68 -2.86 0.40; O 3.13 0.65 1.34", "H's_wavenumbers_cm⁻¹": [1718, 704, 581], "highest_filled_Kohn–Sham_level_with_over_8%_on_H,_where_near_or_over_the_valence_edge_eV": {"r²SCAN": -1.48, "HSE06": -2.35, "DD-PBE0": -3.34, "HISS": -3.14, "HSE06, relaxed": -2.45}, "formation_energy_eV": {"r²SCAN": 0.95, "HSE06": 0.78, "DD-PBE0": 0.32, "HISS": 0.34, "HSE06, relaxed": 0.72}, "of_which_the_images'_correction_in_r²SCAN_eV": 0.12, "to_add_for_a_free_energy_eV": {"for its H, against 0.05 bar of H₂": {"100 °C": 0.3}}}, {"charge": "−1", "searched_as": "a hydroxyl beside two trapped electrons", "starting_structures": "97, of which 21 gave electrons to the conduction band, 20 went to another place or bonding and 6 trapped their charge elsewhere in the film", "hydrogen_is": "a hydroxyl", "hydrogen": [{"nearest_O_Å": 0.991, "next_O_Å": 1.75, "between_those_O_Å": 2.7, "nearest_O's_metals": "In at 2.17 Å (5 O), In at 2.23 Å (6 O)", "Bader_charge_e": 0.62}], "trapped_electrons": {"of_the_highest_filled_level": "In with 3 O has 22% (and gains 0.71 e), Ga with 3 O has 16% (and gains 0.48 e)", "closest_of_those_metals": "In–Ga at 2.70 Å, against 3.59 in the perfect film"}, "from_the_chosen_site_Å": 3.5, "film's_change": {"furthest_move": "O by 2.06 Å", "move_over_0.5_Å": "3 O and 2 In", "bonds_broken": "4 In–O and 1 Ga–O", "bonds_made": "1 In–O"}, "atoms_within_3.5_Å_xyz": "H 0.00 0.00 0.00; O -0.49 -0.72 -0.47; O 0.63 0.97 1.31; In -1.96 -1.38 0.98; In -1.45 -0.18 -2.41; O 0.37 1.07 -2.67; Ga -0.61 1.23 2.59; Ga 2.03 0.23 2.19; O -3.11 0.04 -0.13; O 2.93 -0.77 0.93; O -1.86 -0.17 2.75; O -1.84 2.73 -0.48; Ga 2.28 0.38 -2.47; Ga 0.83 -2.77 -1.87", "H's_wavenumbers_cm⁻¹": [3234, 1071, 877], "trapped_electrons'_Kohn–Sham_level_eV": {"r²SCAN": -1.41, "HSE06": -2.14, "DD-PBE0": -3.09, "HISS": -2.81, "HSE06, relaxed": -2.17}, "formation_energy_eV": {"r²SCAN": 0.15, "HSE06": -0.14, "DD-PBE0": -0.58, "HISS": -0.55, "HSE06, relaxed": -0.16}, "of_which_the_images'_correction_in_r²SCAN_eV": 0.13, "to_add_for_a_free_energy_eV": {"for its H, against 0.05 bar of H₂": {"100 °C": 0.44}}, "relaxed_at_+1,_in_r²SCAN_at_the_lower_cutoff": {"over_the_form_given_at_+1_eV": 0.61, "film's_furthest_atom_from_its_first_place_Å": 0.68}}], "level_(+1/−1)_from_the_conduction_edge_eV": {"r²SCAN": 0.52, "HSE06": 0.28, "DD-PBE0": -0.16, "HISS": -0.1, "HSE06, relaxed": 0.25}, "that_level_with_each_form_at_−1_eV": {"searched as H⁻ on metal": {"r²SCAN": 0.92, "HSE06": 0.74, "DD-PBE0": 0.29, "HISS": 0.34, "HSE06, relaxed": 0.69}, "searched as a hydroxyl beside two trapped electrons": {"r²SCAN": 0.52, "HSE06": 0.28, "DD-PBE0": -0.16, "HISS": -0.1, "HSE06, relaxed": 0.25}}, "stable_charge_at_the_conduction_edge,_before_any_hop": {"r²SCAN": "+1", "HSE06": "+1", "DD-PBE0": "−1", "HISS": "−1", "HSE06, relaxed": "+1"}, "those_methods_agree_on_it": false, "repeats": [{"method": "r²SCAN in VASP 6.6.1, with its usual PAW potentials (In_d, Ga_d, Zn, O and H), at 600 eV and at the same k-point and structures. Where a filled level lies within 0.5 eV of the conduction edge, the lower of a singlet and a triplet is taken. A charged cell's PBEsol start warns of BRMIX, as it begins from neutral atoms. The gases, the alignment, the gap and the edge are VASP's own, the last two from a run at Γ alone.", "cell's_gap_eV": 1.97, "formation_energy_by_charge,_with_the_first_form_at_−1_eV": {"+1": -0.93, "−1": 0.95}, "level_(+1/−1)_with_the_first_form_at_−1,_from_the_conduction_edge_eV": 0.94}], "notes": ["At charge +1, it settled outside the places or the bonding that were searched, and the values are for where it went."], "note_on_the_runs": "A run of rough relaxations has up to four, with the time of all and the steps of the longest.", "run_times": ["rough r²SCAN relaxations of a search, in our DFT code, 59 runs (180 to 181 atoms): 141 to 2,690 s each on 4 vCPUs (AMD EPYC, AMD EPYC 9755, Intel Xeon).", "relaxations with a learned potential, and not DFT, 2 runs (181 atoms): 7 s each on one shared H100.", "r²SCAN relaxation and single point, in our DFT code, 5 runs (180 to 181 atoms): 208 to 381 s each on 8 vCPUs (AMD EPYC, AMD EPYC 9755, Intel Xeon).", "single points in HSE06, DD-PBE0, HISS, with the search for lower states, in our DFT code, 4 runs (180 to 181 atoms): 41 to 66 s each on one H100.", "HSE06 relaxation and single point, in our DFT code, 4 runs (180 to 181 atoms): 24 to 36 s each on one H100.", "r²SCAN force constants by finite differences, in our DFT code, 3 runs (181 atoms): 321 to 594 s each on 8 vCPUs (AMD EPYC, Intel Xeon).", "the molecule H₂ in each method, in our DFT code (2 atoms): 43 s on one H200.", "rough r²SCAN relaxations of a search, in our DFT code (180 atoms): 43 s on 8 vCPUs (AMD EPYC).", "single points in r²SCAN, HSE06, DD-PBE0, HISS, with the search for lower states, in our DFT code (180 atoms): 136 s on one H100.", "single points in HSE06, with the search for lower states, in our DFT code (180 atoms): 40 s on one H100."]}